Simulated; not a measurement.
{"series": "Scattering at the faces of RuAl (CsCl type), with one adsorbed N in the cell", "what_changes": "the face", "about": "These values are gathered from the members' own records, and the series may have further members that aren't given here. A pair of members is compared in the methods that have both. The methods disagree on it if two put it in opposite orders, each by more than any stated margin, and it's otherwise too close to tell if one is within that margin. Signs are counted likewise. A percentage is null where the mean size is within the margin. Agreement between methods doesn't show that they're right.", "quantities": [{"quantity": "the defect's cross-section, in Å²", "methods_and_checks": ["Plane-wave PAW DFT in the DFT code gave the probabilities with which the face reflects each Bloch state at the Fermi level of a half-infinite crystal into each other one. Boltzmann's equation then gave what that costs a current along the face, with the crystal's own band velocities and one mean free path for all states. Nothing is fitted. Structures were relaxed in r²SCAN (with rVV10 under a sheet), in cells about 1 nm wide, but for steps and ordered layers. A learned potential first relaxed any defects and roughness, and annealed or melted any cover that was laid at random, which may have ordered. All methods share those structures. Faces and their endings were chosen by their geometry, and not by their energies. drift_lost is 0 for a face that keeps every electron's velocity along it, and 1 for a diffuse one, and it passes 1 where electrons are turned back. One minus it is the specularity that gives a thick film the same resistivity under Fuchs' boundary condition on this crystal's own Fermi surface. That isn't the one that the free-electron formula would fit, nor the share that keeps its wavevector. The added resistivity times the thickness is for one such face on a film that is much thicker than the mean free path, and doesn't depend on that path. Both are means over the current's directions in the face, unless one is named. A point defect's cross-section is the rise in drift_lost over the flat bare face's, times the area for each defect. The atoms are frozen. Left out are roughness on scales beyond the cell, any conduction by surface states or by a covering layer itself, collisions while an electron lingers at the face, and a thin film's own quantised bands. This method missed its lab check. The main method differed from 14 measured rises in resistivity of thin single-crystal films, of 6 elemental metals, by a factor of 1.8 on average (all too low), with a guessed roughness or cover and the other face diffuse. In the one magnet it was over fourfold too low. It differed from 12 measured effects of covering or roughening a face by a factor of 2.0 on average, and on differences between one metal's covers did hardly better than predicting none. Nearly all of those measurements are from one laboratory. No compound has a firm check. Earlier calculations of scattering at faces missed too. For adsorbates in eight small cells, a cutoff of 570 eV, a thicker slab and a denser self-consistent mesh each moved drift_lost by at most 1.5%, four times the summed k-points by at most 3% (but one bare face's by 7%), and a deeper and finer relaxation by at most 6%. Cells 1.5 times as wide moved it by at most 3% for four rough faces and by +13% for an oxidised one, and raised four lone adsorbates' cross-sections by 0 to 23%. A smearing of 0.2 eV can itself change a face's reflections. Quantum wave packets, in tight-binding models fitted to DFT, were run on wide unrelaxed films 4 to 10 nm thick, with a lifetime of 15 fs. Their rise over the bulk's resistivity was the following multiple of this model's for the same finite film: 1.07 to 1.4 for rough Cu(111) and Cu(100), 1.4 to 1.6 for rough Rh(111), 1.6 to 2.4 for rough Mo(100), 0.8 to 0.9 for flat Cu(111), 1.2 to 1.3 for flat Rh(111), and 1.6 to 1.9 for flat Mo(100). On flat Cu(100) they gave a rise of 2 to 4%, where this model gives under 0.5%."], "members": [{"member": "RuAl(100), ending in Al", "note": "It has one in each 142 Å². Its own record has a doubt."}, {"member": "RuAl(110)", "note": "It has one in each 101 Å².", "r²SCAN": 18.6, "PBEsol": 19.2, "LAK": 18.9}]}, {"quantity": "the rise in resistivity times thickness for one defect on each nm², in µΩ cm nm", "methods_and_checks": ["Plane-wave PAW DFT in the DFT code gave the probabilities with which the face reflects each Bloch state at the Fermi level of a half-infinite crystal into each other one. Boltzmann's equation then gave what that costs a current along the face, with the crystal's own band velocities and one mean free path for all states. Nothing is fitted. Structures were relaxed in r²SCAN (with rVV10 under a sheet), in cells about 1 nm wide, but for steps and ordered layers. A learned potential first relaxed any defects and roughness, and annealed or melted any cover that was laid at random, which may have ordered. All methods share those structures. Faces and their endings were chosen by their geometry, and not by their energies. drift_lost is 0 for a face that keeps every electron's velocity along it, and 1 for a diffuse one, and it passes 1 where electrons are turned back. One minus it is the specularity that gives a thick film the same resistivity under Fuchs' boundary condition on this crystal's own Fermi surface. That isn't the one that the free-electron formula would fit, nor the share that keeps its wavevector. The added resistivity times the thickness is for one such face on a film that is much thicker than the mean free path, and doesn't depend on that path. Both are means over the current's directions in the face, unless one is named. A point defect's cross-section is the rise in drift_lost over the flat bare face's, times the area for each defect. The atoms are frozen. Left out are roughness on scales beyond the cell, any conduction by surface states or by a covering layer itself, collisions while an electron lingers at the face, and a thin film's own quantised bands. This method missed its lab check. The main method differed from 14 measured rises in resistivity of thin single-crystal films, of 6 elemental metals, by a factor of 1.8 on average (all too low), with a guessed roughness or cover and the other face diffuse. In the one magnet it was over fourfold too low. It differed from 12 measured effects of covering or roughening a face by a factor of 2.0 on average, and on differences between one metal's covers did hardly better than predicting none. Nearly all of those measurements are from one laboratory. No compound has a firm check. Earlier calculations of scattering at faces missed too. For adsorbates in eight small cells, a cutoff of 570 eV, a thicker slab and a denser self-consistent mesh each moved drift_lost by at most 1.5%, four times the summed k-points by at most 3% (but one bare face's by 7%), and a deeper and finer relaxation by at most 6%. Cells 1.5 times as wide moved it by at most 3% for four rough faces and by +13% for an oxidised one, and raised four lone adsorbates' cross-sections by 0 to 23%. A smearing of 0.2 eV can itself change a face's reflections. Quantum wave packets, in tight-binding models fitted to DFT, were run on wide unrelaxed films 4 to 10 nm thick, with a lifetime of 15 fs. Their rise over the bulk's resistivity was the following multiple of this model's for the same finite film: 1.07 to 1.4 for rough Cu(111) and Cu(100), 1.4 to 1.6 for rough Rh(111), 1.6 to 2.4 for rough Mo(100), 0.8 to 0.9 for flat Cu(111), 1.2 to 1.3 for flat Rh(111), and 1.6 to 1.9 for flat Mo(100). On flat Cu(100) they gave a rise of 2 to 4%, where this model gives under 0.5%."], "members": [{"member": "RuAl(100), ending in Al", "note": "It has one in each 142 Å². Its own record has a doubt."}, {"member": "RuAl(110)", "note": "It has one in each 101 Å².", "r²SCAN": 2.02, "PBEsol": 2.08, "LAK": 2.07}]}]}